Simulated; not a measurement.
{"formula": "Tb2SnS5", "space_group": "Pbam", "property": "band gap's change with temperature", "method": {"name": "the non-adiabatic theory of Allen, Heine and Cardona, with r²SCAN's electrons and harmonic phonons from displaced atoms in a supercell", "program": "VASP 6.6.1, with our DFT code for the Born charges, the electronic permittivity and the expansion's effect on the gap; UPET 0.3.1 for the learned potentials; phonopy 4.13.0 to test the phonons; and our own scripts for the force constants, the longest polar waves, Fröhlich's estimate and the expansion", "known_error": "In our tests on tetrahedral group IV, III–V and II–VI semiconductors, 12 slopes near 300 K were typically 12% off measurement, mostly too gentle, and 15 zero-point shifts 40% off (most against the values in Miglio et al., arXiv:2011.12765), mostly too large in size, but other crystals may err far more: in LiH the method missed nearly all of the gap's measured fall from 0 to 300 K."}, "notes": ["Each shift, and each change of the cell, is from the static crystal, whose atoms are at rest. A band edge's shift is positive upward in energy. The edges' wave vectors are the ground state's, and a real or warm crystal may order its valleys otherwise. Excitons, spin–orbit coupling and the phonons' anharmonicity are left out.", "The thermal expansion is by the quasi-harmonic approximation to first order, in the learned potential PET-OMat, on a structure that the potential relaxed and DFT didn't. Its strains are put on the cell that is given, and DFT gives their effect on the gap.", "Such potentials' expansions are typically 10 to 20% off measurement, and sometimes far more, and they often err on which axis expands more.", "Of the learned potentials that we use for expansion, no other suits all its elements, to check it by.", "The phonons were calculated in one supercell, of 64 atoms and with one wave vector for its electrons, and interpolated to a mesh of 10×8×20, with a correction for longer polar waves.", "A broadening of the levels by 20 meV leaves the polar phonons' part of the slope unsure by about 20%, and usually too steep.", "Those runs hold the 4f electrons of Tb in the core.", "The real gap of some compounds of divalent Sn widens with warming. If this is such a crystal, even the slope's sign may be wrong. After our tests, and with our DFT code, this method gave PbTe +0.03 meV/K in all and −0.08 at a fixed lattice, against a measured +0.3 to +0.5 (quoted in arXiv:1809.02643).", "Fröhlich's binding, αħω, is what the field of the polar phonons alone would give a carrier at its band edge, and is only for comparison. Its mass is the square of the mean of √m over directions and over the edge's bands, a polar phonon's energy from the edge.", "A band edge's k is in the reciprocal vectors of the cell that is given.", "The remaining notes are on the crystal's structure and ground state.", "Tb is calculated as trivalent, with its 4f electrons held in the core, so their moment and levels are left out. Its PAW file is pslibrary's, regenerated with an added f projector that was set by agreement with VASP.", "The ground state's values with spin–orbit coupling are our DFT code's without it, plus the changes that VASP finds in r²SCAN, since our DFT code can't add it with our PAW files that hold 4f electrons in the core."], "caution": "The crystal's structure or ground state is in some doubt; see the notes after the results.", "structure": {"cell": {"a": 7.758, "b": 11.346, "c": 3.809}, "sites": [["Tb", "4g", 0.0277, 0.3268, 0], ["Sn", "2b", 0, 0, 0.5], ["S", "2d", 0, 0.5, 0.5], ["S", "4g", 0.1686, 0.0964, 0], ["S", "4h", 0.1765, 0.806, 0.5]], "relaxed_in": "r²SCAN", "starting_structure": "a measured one from the Crystallography Open Database"}, "values": {"slope_at_300_K_meV_per_K": null, "zero_point_shift_meV": null, "shift_at_300_K_meV": null, "change_from_0_to_300_K_meV": null, "band_gap_at_300_K_in_r²SCAN_eV": null, "by_vibrations_at_a_fixed_lattice": {"slope_at_300_K_meV_per_K": -0.34, "zero_point_shift_meV": -89, "shift_at_300_K_meV": -153}, "valence_edge_at_a_fixed_lattice": {"at": "a point near k = (0, 0, 0.12)", "slope_at_300_K_meV_per_K": 0.29, "zero_point_shift_meV": 63, "shift_at_300_K_meV": 121}, "conduction_edge_at_a_fixed_lattice": {"at": "Γ", "slope_at_300_K_meV_per_K": -0.04, "zero_point_shift_meV": -26, "shift_at_300_K_meV": -32}, "frohlich_coupling": {"hole": 1.2, "electron": 0.64}, "frohlich_binding_meV": {"hole": 41, "electron": 21}, "frohlich_mass_m_e": {"hole": 0.91, "electron": 0.24}, "mean_electronic_permittivity": 8.9, "mean_static_permittivity": 20.7, "mean_polar_phonon_meV": 33, "mean_phonon_meV": 24, "rms_displacement_along_one_axis_pm": {"S": {"0 K": 5.0, "300 K": 8.3}, "Sn": {"0 K": 3.6, "300 K": 8.0}, "Tb": {"0 K": 3.5, "300 K": 8.4}}}, "ground_state": {"method": "r²SCAN", "program": "our DFT code", "energy_above_hull_meV_per_atom": 8, "band_gap_eV": 0.46, "band_gap_with_spin_orbit_eV": 0.46, "magnetic_order_without_4f_moments": "none"}, "notes_on_the_results": {"notes": ["The expansion changes the volume by +0.47% at 0 K and +1.22% at 300 K, by which temperature it has changed a by +0.68%, b by +0.20% and c by +0.33%.", "That would move the gap by −3 meV at 0 K and −2 meV at 300 K, with a slope of −0.005 meV/K.", "With that expansion the gap's shifts at 0 and 300 K would be −93 and −155 meV, with a slope of −0.342 meV/K. Those totals are too unsure to be among the values, and the shifts at a fixed lattice aren't those of a real crystal.", "Halving that mesh moves the shifts at 0 and 300 K by 16 and 8 meV, and the slope by 0.04 meV/K.", "In VASP's runs for the vibrations, the gap between the wave vectors of the ground state's edges is 0.48 eV before any shift.", "The remaining notes are on the crystal's structure and ground state.", "In r²SCAN, a gap as narrow as this crystal's is often half the real one, or less."]}, "run_times": {"this_property": ["Our DFT code, r²SCAN DFPT permittivity and Born charges with their ground state (16 atoms, 120 k-points, 672-point k-mesh for the field's response in a reduced basis): 5.5 min on 16 vCPUs (AMD EPYC).", "The learned potential PET-OMat, relaxation, and quasi-harmonic phonons in supercells (16-atom unit cell): 2.5 min on 4 vCPUs (AMD EPYC).", "Our DFT code, r²SCAN single point, 4 runs (16 atoms, 120 k-points): 24 to 26 s each on 4 vCPUs (AMD EPYC), summing to 1.7 min.", "Our DFT code, r²SCAN single point with band energies, 4 runs (16 atoms, 72 k-points, bands at 40 k-points): 9 to 10 s each on 16 vCPUs (AMD EPYC), summing to 38 s.", "Our DFT code, r²SCAN single point with band energies, 3 runs (16 atoms, 72 k-points, bands at 4 k-points): 13 to 20 s each on 4 vCPUs (AMD EPYC), summing to 51 s."]}}